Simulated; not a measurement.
{"formula": "GeI3Cl", "space_group": "Pmn2_1", "property": "relaxed structure and formation energy", "method": {"name": "r²SCAN+rVV10", "program": "dft", "known_error": "On crystals of molecules or chains in our tests, it missed measured formation enthalpies by 0.07 eV per atom and volumes by 3% on average. Its competing phases and elements may have used any of our builds. Put on one zero, their energies agreed within 0.13 meV per atom in nine of ten, but about one magnetic run in fifty ended in another state."}, "notes": ["The values with spin–orbit coupling rest on a further run, with no atom moved. All the others leave it out.", "The hull is built from a list of measured and predicted phases of these elements, in the same method. Most of those were relaxed by a learned potential and then loosely by DFT, which in a few left the potential's cell as it was.", "The cohesive energy is relative to free atoms, and not to free molecules.", "A label such as I1 counts that element's sites, in the structure's order.", "In a crystal of molecules, the gap in r²SCAN+rVV10 was typically 35 to 45% narrower than by G₀W₀ in our tests."], "structure": {"cell": {"a": 9.742, "b": 6.896, "c": 6.298}, "sites": [["Ge", "2a", 0, 0.1248, 0], ["I", "2a", 0, 0.77, 0.0895], ["I", "4b", 0.2135, 0.2763, 0.1481], ["Cl", "2a", 0, 0.1678, 0.6622]], "relaxed_in": "r²SCAN+rVV10", "before_relaxation": {"source": "a calculated one from the Open Quantum Materials Database", "space_group": "P2_1", "cell": {"a": 7.286, "b": 6.968, "c": 10.863, "beta": 99.02}, "sites": [["Ge", "2a", 0.1256, 0, 0.2611], ["I", "2a", 0.225, 0.458, 0.7777], ["I", "2a", 0.2604, 0.857, 0.0797], ["I", "2a", 0.269, 0.8477, 0.4644], ["Cl", "2a", 0.19, 0.3037, 0.2693]]}}, "values": {"formation_energy_eV_per_atom": -0.482, "energy_above_hull_meV_per_atom": 30, "cohesive_energy_eV_per_atom": 2.43, "band_gap_eV": 2.1, "gap_is_direct": false, "least_direct_gap_eV": 2.12, "density_g_per_cm3": 3.84, "volume_Å3_per_atom": 42.31, "magnetic_order": "none", "formation_energy_with_spin_orbit_eV_per_atom": -0.478, "band_gap_with_spin_orbit_eV": 2.04, "least_direct_gap_with_spin_orbit_eV": 2.07, "dimensions_of_bonding": 0, "is_polar": true, "nearest_neighbours_Å": {"Ge–Cl": 2.15, "Ge–I": 2.51}, "neighbours": {"Ge": "1 Cl at 2.15 Å and 3 I at 2.51 Å [GeClI₃ tetrahedron]", "I1": "1 Ge at 2.51 Å", "I2": "1 Ge at 2.51 Å", "Cl": "1 Ge at 2.15 Å"}, "lowest_mixture_of_other_formulas": [{"formula": "GeI4", "space_group": "Pa-3", "share_of_atoms": 0.75, "formation_energy_eV_per_atom": -0.298, "structure_is_from": "the Materials Project"}, {"formula": "GeCl4", "space_group": "P2_1/c", "share_of_atoms": 0.25, "formation_energy_eV_per_atom": -1.155, "structure_is_from": "the Materials Project"}], "energy_above_that_mixture_meV_per_atom": 30}, "notes_on_the_results": {"notes": ["DFT reaches this structure both by itself and after a learned potential has taken the relaxation's first steps. No distortion of lower symmetry was looked for, except any that an order of spins or orbitals brings, so the crystal may be unstable against one.", "The crystal's relaxation began in space group P2_1 with 10 atoms in the primitive cell, and ended within 0.03 Å of the higher symmetry of space group Pmn2_1.", "The strongest bonds, judged by their lengths, form separate GeI₃Cl groups, and the shortest contact between those is I–Cl at 3.92 Å.", "The formation energy is relative to diamond Ge, solid I₂ and Cl₂ molecules.", "Another structure of this formula, one from OQMD in space group P2_1, is level with the crystal, and has nearly the same volume.", "No moments survive from a start with parallel spins.", "The band gap is indirect, from the zone-boundary point k = (0, 0.5, 0) to a point near k = (0, 0.5, 0.4). The least direct gap lies at the zone-boundary point k = (0, 0.5, 0). Here k is in the reciprocal axes of the conventional cell."]}, "run_times": {"relaxation_and_ground_state": ["The learned potential PET-MAD, first guess at the structure, which DFT may not use (10 atoms): 9 s on 4 vCPUs (AMD EPYC).", "r²SCAN+rVV10 single point, 3 runs (10 atoms): from 6 s (18 k-points) to 59 s (24 k-points, spin-polarised) on 4 vCPUs, summing to 1.9 min.", "r²SCAN+rVV10 relaxation, 3 runs (10 atoms): from 13 s (96 k-points, 2 steps) to 18 s (24 k-points, 9 steps) on 16 vCPUs (Intel Xeon), summing to 46 s.", "r²SCAN+rVV10 relaxation, 2 runs (10 atoms): 20 s (18 k-points, 2 steps) and 44 s (12 k-points, 9 steps) on 4 vCPUs (Intel Xeon).", "r²SCAN+rVV10 single point with band energies (10 atoms, 24 k-points, bands at 73 k-points): 18 s on 16 vCPUs (Intel Xeon).", "r²SCAN+rVV10 single point with band energies (10 atoms, 24 k-points, bands at 14 k-points): 9 s on 4 vCPUs (AMD EPYC).", "r²SCAN+rVV10+SOC single point with band energies (10 atoms, 18 k-points, bands at 14 k-points): 23 s on 16 vCPUs (Intel Xeon).", "Together these used 36 vCPU-minutes."]}}